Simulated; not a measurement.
{"formula": "V6CrRu", "space_group": "Pm-3", "property": "plasma frequency and Fermi velocity", "method": {"name": "r²SCAN", "program": "The DFT code and BoltzTraP2 26.3.1", "known_error": "In our tests on 28 metals, its plasma frequencies missed the measured ones by 13% in the median and were mostly too high, most of all in the magnets Fe and FeSn, at 1.7 and 2.6 times the measured."}, "notes": ["BoltzTraP2 interpolated the bands from 1160 irreducible k-points. The sums over the Fermi surface are at 300 K, without spin–orbit coupling, averaged over magnetic domains. The plasma frequency is Drude's, unscreened. All electrons are taken to have one mean free path λ, which isn't calculated. Correlations that make electrons heavier are left out.", "These are the figures of the magnetic order that is given, and can change much with that order.", "The remaining notes are on the crystal's structure and ground state.", "r²SCAN puts the magnetic metals Cr, Fe and Co too low in energy beside many of their compounds, so one that has been made can seem unstable, most of all where that element is among its competing phases.", "r²SCAN can give a metal moments that are too large, or that the real one lacks, and can choose the wrong order."], "caution": "The crystal's structure or ground state is in some doubt; see the notes after the results.", "values": {"plasma_frequency_eV": 2.51, "rms_fermi_velocity_1e5_m_per_s": 1.97, "resistivity_times_mean_free_path_1e-16_ohm_m2": 17.1}, "structure": {"cell": {"a": 4.731}, "sites": [["V", "6f", 0.2487, 0, 0.5], ["Cr", "1a", 0, 0, 0], ["Ru", "1b", 0.5, 0.5, 0.5]], "relaxed_in": "r²SCAN", "starting_structure": "a calculated one from the Alexandria database"}, "ground_state": {"method": "r²SCAN", "program": "dft", "energy_above_hull_meV_per_atom": 80, "magnetic_order": "antiferromagnetic"}, "notes_on_the_results": {"notes": ["On their own k-mesh, these sums have 0.82 states per eV and atom at the Fermi level.", "The remaining notes are on the crystal's structure and ground state.", "In its magnetic order, a distortion strains the crystal by up to 0.2%, which is averaged out in the structure that is given."]}, "run_times": {"this_property": ["r²SCAN single point with band energies, 9 runs (16 atoms, 432 k-points, spin-polarised): from 35 s (bands at 80 k-points) to 3.0 min (bands at 320 k-points) on 16 vCPUs, summing to 16 min.", "BoltzTraP2, band interpolation and Boltzmann transport, 4 runs (16 atoms, 24 bands): from 5 s (180 irreducible k-points) to 19 s (1,160 irreducible k-points) on 4 vCPUs (Intel Xeon), summing to 37 s.", "Together these used 4.2 vCPU-hours."]}}